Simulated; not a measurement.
{"formula": "Ca8CuN2", "space_group": "C2/m", "property": "orbital make-up of the electronic states", "method": {"name": "r²SCAN, with Löwdin's projections of the states", "program": "our DFT code", "known_error": "In our tests on 61 crystals, our DFT code and VASP agreed within 0.05 eV on a centre and 1 point on a share nine times in ten, but another choice of orbitals often changes a share by 10 to 60% of itself, and typically moves a centre by 0.1 eV, or by 0.3 for an early metal's d and 0.7 for a metal's p."}, "notes": ["Our DFT code projects the states on free atoms' orbitals, made orthogonal by Löwdin's method, and our own script averages over energy, so counts and shares are approximate.", "A shell's centre is the mean energy of the middle 80% of its filled states, over all its element's atoms, and its marks are the means around their 10% and 90% points. Its count includes its share of the bonds, so a formally empty shell has one too.", "What a shell has below the lowest energy that is counted, as in the 2s bands of N, O and F, is left out, so its count can be short.", "Energies are from the Fermi level, and states are counted down to −12 eV. A shell may have gaps between its marks, so its centre is a mean and needn't be a level. Weight in a distant band can pull a mark far out, and the centre too.", "Densities of states are of both spins, and are converged to about 5%, except beside narrow peaks and in dips. Those at the Fermi level are averaged over about 0.1 eV, so beside a steep edge they take in its tail.", "The rest of the states lies in shells that aren't named, such as most elements' outer s, or in no orbital, as between the atoms. Most metals' empty p shells aren't projected on, so their neighbours' counts and shares take in part of that weight.", "The empty d shell of Ca is projected on for the shares, and not for the counts.", "The d shell of Ca is wide enough to take in part of the neighbours' states, so its weight at the Fermi level can be too high."], "values": {"filled_shells": {"Cu 3d": {"electrons_per_atom": 9.9, "centre_eV": -3.06, "lower_mark_eV": -3.2, "upper_mark_eV": -2.9}, "N 2p": {"electrons_per_atom": 4.9, "centre_eV": -2.68, "lower_mark_eV": -3.3, "upper_mark_eV": -1.7}}, "states_at_the_fermi_level_per_eV_per_atom": 0.49, "mean_states_per_eV_per_atom_in_ranges_from_the_fermi_level": {"−1.5 to 0 eV": 0.42, "−0.3 to 0 eV": 0.5, "0 to 0.3 eV": 0.48, "0 to 1.5 eV": 0.89}, "shares_at_the_fermi_level_percent": {"Ca 3d": 60, "N 2p": 3, "Cu 3d": 1, "the rest": 36}, "states_at_the_fermi_level_per_eV_per_atom_of_its_element": {"Ca 3d": 0.41, "Cu 3d": 0.03, "N 2p": 0.082}}, "structure": {"cell": {"a": 13.178, "b": 7.426, "c": 6.564, "beta": 106.1}, "sites": [["Ca", "4i", 0.1362, 0, 0.7264], ["Ca", "4i", 0.3646, 0, 0.2695], ["Ca", "8j", 0.1436, 0.2485, 0.2856], ["Cu", "2a", 0, 0, 0], ["N", "4i", 0.253, 0, 0.5003]], "relaxed_in": "r²SCAN", "starting_structure": "a calculated one from the Alexandria database"}, "ground_state": {"method": "r²SCAN", "program": "our DFT code", "energy_above_hull_meV_per_atom": 100, "magnetic_order": "none"}, "notes_on_the_results": {"notes": ["Within 1.5 eV of the Fermi level the density of states, per eV and atom and averaged over about 0.1 eV, is highest (1.76) at +1.20 eV. It stays above half of that from +0.93 to +1.43 eV. Within 1.5 eV of the Fermi level it is lowest (0.19) at the lower end of that range."]}, "run_times": {"this_property": ["Our DFT code, r²SCAN single point with density of states, 2 runs (11 atoms, 6×6×6 k-mesh, 11×11×11 k-mesh for the density of states): 44 to 69 s each on 16 vCPUs (AMD EPYC).", "Of these, the runs added for the analysis of the shells (methods run: r²SCAN) used 18 vCPU-minutes.", "Of these, the runs added for the analysis of the Fermi level (methods run: r²SCAN) used 12 vCPU-minutes.", "A calculation may also rest on runs that weren't added for it."]}}